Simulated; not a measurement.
{"formula": "Mo2Ni6Rh", "space_group": "C2/m", "property": "orbital make-up of the electronic states", "method": {"name": "r²SCAN, with Löwdin's projections of the states", "program": "our DFT code", "known_error": "In our tests on 61 crystals, our DFT code and VASP agreed within 0.05 eV on a centre and 1 point on a share nine times in ten, but another choice of orbitals often changes a share by 10 to 60% of itself, and typically moves a centre by 0.1 eV, or by 0.3 for an early metal's d and 0.7 for a metal's p."}, "notes": ["Our DFT code projects the states on free atoms' orbitals, made orthogonal by Löwdin's method, and our own script averages over energy, so counts and shares are approximate.", "A shell's centre is the mean energy of the middle 80% of its filled states, over all its element's atoms, and its marks are the means around their 10% and 90% points. Its count includes its share of the bonds, so a formally empty shell has one too.", "Energies are from the Fermi level, and states are counted down to −12 eV, or −17 for Mo 4d. A shell may have gaps between its marks, so its centre is a mean and needn't be a level. Weight in a distant band can pull a mark far out, and the centre too.", "Densities of states are of both spins, and are converged to about 5%, except beside narrow peaks and in dips. Those at the Fermi level are averaged over about 0.1 eV, so beside a steep edge they take in its tail.", "The rest of the states lies in shells that aren't named, such as most elements' outer s, or in no orbital, as between the atoms. Most metals' empty p shells aren't projected on, so their neighbours' counts and shares take in part of that weight."], "values": {"filled_shells": {"Mo 4d": {"electrons_per_atom": 5.3, "centre_eV": -3.44, "lower_mark_eV": -5.5, "upper_mark_eV": -0.9}, "Ni 3d": {"electrons_per_atom": 8.8, "centre_eV": -2.14, "lower_mark_eV": -4.1, "upper_mark_eV": -0.7}, "Rh 4d": {"electrons_per_atom": 8.3, "centre_eV": -3.42, "lower_mark_eV": -5.4, "upper_mark_eV": -0.8}}, "states_at_the_fermi_level_per_eV_per_atom": 0.59, "mean_states_per_eV_per_atom_in_ranges_from_the_fermi_level": {"−1.5 to 0 eV": 1.57, "−0.3 to 0 eV": 0.8, "0 to 0.3 eV": 0.58, "0 to 1.5 eV": 0.92}, "shares_at_the_fermi_level_percent": {"Ni 3d": 53, "Mo 4d": 23, "Rh 4d": 11, "the rest": 12}, "states_at_the_fermi_level_per_eV_per_atom_of_its_element": {"Mo 4d": 0.63, "Ni 3d": 0.48, "Rh 4d": 0.6}}, "structure": {"cell": {"a": 8.163, "b": 3.589, "c": 7.7, "beta": 109.19}, "sites": [["Mo", "4i", 0.3255, 0, 0.7673], ["Ni", "4i", 0.0027, 0, 0.3371], ["Ni", "4i", 0.3337, 0, 0.446], ["Ni", "4i", 0.334, 0, 0.1157], ["Rh", "2a", 0, 0, 0]], "relaxed_in": "r²SCAN", "starting_structure": "a calculated one from the Alexandria database"}, "ground_state": {"method": "r²SCAN", "program": "our DFT code", "energy_above_hull_meV_per_atom": 29, "magnetic_order": "none"}, "notes_on_the_results": {"notes": ["Within 1.5 eV of the Fermi level the density of states, per eV and atom and averaged over about 0.1 eV, is highest (2.22) at −1.35 eV. Within 1.5 eV of the Fermi level it is lowest (0.58) at +0.10 eV."]}, "run_times": {"this_property": ["Our DFT code, r²SCAN single point with density of states (9 atoms, 11×11×11 k-mesh, 21×21×21 k-mesh for the density of states): 2.0 min on 16 vCPUs (AMD EPYC)."]}}